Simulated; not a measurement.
{"formula": "In", "space_group": "I4/mmm", "property": "phonon-limited electrical resistivity", "method": {"name": "Harmonic phonons and their coupling to the electrons by linear response in r²SCAN, without spin–orbit coupling, and then the Boltzmann equation, whose result our own script scales to the converged plasma energy", "program": "dft", "known_error": "In our tests it gave 0.8 to 1.4 times the measured resistivities of 15 elements, and over twice that of Cd."}, "notes": ["The mesh of phonons stands for a supercell 14 Å wide. The electrons' smearing of 0.4 eV, with which the phonons were calculated, can hide a weak charge-density wave.", "The resistivity that is given without an axis is the inverse of the conductivity's mean over directions, the mean free path is a mean too, and the plasma energy a root mean square.", "In our tests on 20 superconductors, λ in r²SCAN was typically 1.5 times the value inferred from experiment."], "caution": "Some of these results are doubtful; see the notes after them.", "structure": {"cell": {"a": 3.286, "c": 4.871}, "sites": [["In", "2a", 0, 0, 0]], "relaxed_in": "r²SCAN", "starting_structure": "a measured one from the Crystallography Open Database"}, "values": {"resistivity_300K_microohm_cm": 10, "resistivity_by_axis_300K_microohm_cm": {"a": 10, "c": 10}, "resistivity_rise_300K_percent_per_K": 0.34, "resistivity_77K_microohm_cm": 2.4, "resistivity_of_8nm_wire_along_best_of_three_axes_300K_microohm_cm": 18, "current_weighted_mean_free_path_300K_nm": 7.7, "drude_lifetime_300K_fs": 4.3, "electronic_thermal_conductivity_by_wiedemann_franz_300K_W_per_m_K": 72, "plasma_energy_eV": 10.6, "root_mean_square_fermi_speed_1e6_m_per_s": 1.69, "states_of_both_spins_at_fermi_level_per_eV_per_atom": 0.4, "electron_phonon_coupling_lambda": 1.13, "transport_electron_phonon_coupling": 0.95, "phonon_energy_below_which_half_of_the_transport_coupling_lies_meV": 4.7}, "measured": ["The measured resistivity is 8.8 μΩ cm, at room temperature (quoted by Gall, 2016).", "A measured resistivity includes scattering by defects, and in a magnet by spins.", "Measured: electron–phonon coupling constant 0.69 (by McMillan's formula, inverted McMillan formula from Tc and the Debye temperature).", "Measured: electron–phonon coupling constant 0.81.", "Measured: electron–phonon coupling constant 0.834 (fct, tunnelling spectroscopy).", "Measured: plasma energy 10.9 eV (unrestricted Drude plus two-Lorentz fit).", "Measured: resistivity 8.37 μΩ cm (A6).", "Measured: resistivity 8.33 μΩ cm (in the basal plane, 298 K).", "Measured: resistivity 8 μΩ cm (tetragonal, single crystal, along c, 298 K).", "Measured: resistivity 8.33 μΩ cm (slightly distorted fcc, 273 K, conductivity).", "Measured: resistivity 8.33 μΩ cm (273 K, printed as conductivity)."], "ground_state": {"method": "r²SCAN", "program": "dft", "energy_above_hull_meV_per_atom": 0, "magnetic_order": "none"}, "notes_on_the_results": {"notes": ["In μΩ cm, the resistivity is 1207 times the transport coupling, λ_tr, over the square of the plasma energy in eV, times 0.99 for how fully 300 K excites the phonons, and times 1.00 for the rest: the current favours the states that scatter least, and the bands change within kT of the Fermi level. The rise with temperature and the value at 77 K are by Ziman's formula, which at 77 K lay 10 to 80% above the full Boltzmann equation in our tests.", "The wire is a square one along c, the best of three directions at right angles, whose walls scatter every electron diffusely.", "The mean free path isn't scaled to the converged plasma energy, and its convergence with the mesh for the Fermi surface wasn't checked. With an eighth of the points on the mesh for the Fermi surface, the resistivity comes out 4% higher, and changes by up to 5% along single directions, and the wire's differs by 10%. The full mesh's density of states is within 3% of the converged one. The phonons' own mesh wasn't refined. The phonons were calculated directly at none of the wavevectors that would double the primitive cell, so an instability there could be missed."]}, "run_times": {"this_property": ["r²SCAN single point (1 atom, 7×7×7 k-mesh): 2 s on 4 vCPUs (Intel Xeon).", "r²SCAN relaxation, 2 runs (1 atom): 9 s (15×15×15 k-mesh, 5 steps) and 22 s (20×20×20 k-mesh, 8 steps) on 4 vCPUs (AMD EPYC).", "r²SCAN DFPT electron–phonon coupling with its ground state, Boltzmann resistivity and Eliashberg equations (1 atom, 2,025 k-points, 75-point q-mesh, 75,000-point fine k- and q-mesh): 12 min on 16 vCPUs (AMD EPYC).", "Together these used 3.3 vCPU-hours."]}}